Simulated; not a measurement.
{"formula": "K2CuSi4O10", "space_group": "P2_1/m", "property": "magnetic ground state among collinear orders", "method": {"name": "r²SCAN", "program": "dft", "known_error": "On insulators without a U in our tests, it told rightly whether a magnet has a net moment or is an antiferromagnet in 124 of 135, missed measured ordered moments by 0.4 μB on average, and gave an order to 9 of 22 that really have none. Its competing phases and elements may have used any of our builds. Put on one zero, their energies agreed within 0.13 meV per atom in nine of ten, but about one magnetic run in fifty ended in another state."}, "notes": ["The moments are spins alone, and a site's is that within a sphere whose radius is about 0.4 of its atom's shortest bond.", "A label such as O5 counts that element's sites, in the structure's order."], "caution": "Some of these results are doubtful; see the notes after them.", "values": {"magnetic_order": "antiferromagnetic", "kind_of_order_is_decided_in_this_method": false, "net_moment_μB_per_formula_unit": 0.0, "site_moments_μB": {"Cu": [0.71, -0.71], "O5": [0.05, -0.05], "O7": [0.06, -0.06], "O9": [0.06, -0.06], "O11": [0.06, -0.06]}, "list_of_orders": [{"order": "spins opposed in all of the Cu–Cu pairs at 4.06 Å, none at 6.48 Å and all at 7.81 Å", "energy_meV_per_magnetic_atom": -0.5}, {"order": "spins opposed in all of the Cu–Cu pairs at 4.06 Å, half at 6.48 Å and all at 7.81 Å", "energy_meV_per_magnetic_atom": -0.5}, {"order": "the ground state's order (spins opposed in all of the Cu–Cu pairs at 4.06 Å, all at 6.48 Å and all at 7.81 Å)", "energy_meV_per_magnetic_atom": -0.5}, {"order": "spins opposed in none of the Cu–Cu pairs at 4.06 Å, none at 6.48 Å and all at 7.81 Å", "energy_meV_per_magnetic_atom": -0.3}, {"order": "parallel spins", "energy_meV_per_magnetic_atom": 0}]}, "structure": {"cell": {"a": 11.042, "b": 8.249, "c": 11.295, "beta": 110.99}, "sites": [["K", "2e", 0.0226, 0.25, 0.4567], ["K", "2e", 0.4175, 0.25, 0.4129], ["K", "2e", 0.5366, 0.25, 0.0298], ["K", "2e", 0.9432, 0.25, 0.058], ["Cu", "4f", 0.2111, 0.5042, 0.7867], ["Si", "4f", 0.0963, 0.5561, 0.2616], ["Si", "4f", 0.2472, 0.059, 0.0875], ["Si", "4f", 0.2728, 0.5579, 0.5359], ["Si", "4f", 0.4866, 0.0655, 0.7507], ["O", "2e", 0.2062, 0.25, 0.0638], ["O", "2e", 0.5439, 0.25, 0.7681], ["O", "2e", 0.6909, 0.25, 0.4616], ["O", "2e", 0.9217, 0.25, 0.7264], ["O", "4f", 0.0298, 0.5429, 0.7504], ["O", "4f", 0.1403, 0.523, 0.1398], ["O", "4f", 0.1751, 0.5139, 0.605], ["O", "4f", 0.2188, 0.0031, 0.3881], ["O", "4f", 0.2501, 0.5341, 0.9668], ["O", "4f", 0.388, 0.0561, 0.2048], ["O", "4f", 0.3944, 0.0308, 0.8276], ["O", "4f", 0.4146, 0.0328, 0.5977]], "relaxed_in": "r²SCAN", "starting_structure": "a measured one from the Crystallography Open Database"}, "ground_state": {"method": "r²SCAN", "program": "dft", "energy_above_hull_meV_per_atom": 0}, "notes_on_the_results": {"notes": ["By their coarse meshes of k-points, the list's energies can be several meV off.", "The lowest orders that were compared lie within 1 meV per magnetic atom of each other, so in this method the crystal would order only below about 10 K, if at all, unless other pairs of spins couple more strongly.", "The magnetic order is undecided, since the lowest states are too close to rank with confidence. One of them has a net moment of 0.5 μB per formula unit, and the values are for another. Spins are opposed in all of the Cu–Cu pairs at 4.06 Å and in all at 4.19 Å. The spins form alternating (011) layers, 3.3 Å apart.", "This is the lowest state found from 20 collinear starts. The list's distances and energies, per Cu, are from rougher runs with fewer k-points, on the structure relaxed from parallel spins. With the full k-points, and relaxed only where that promised a gain, this state lies 0.5 meV per Cu below parallel spins. Relaxing this order promised next to no gain, so its structure is the one to which the parallel start relaxed. The order that is lowest in the list has no final run to set against this one, so the pattern of the opposed spins is in doubt. The gap depends on the order: in r²SCAN and on the same k-points, another state, with a net moment of 0.5 μB per formula unit, has a gap that is 0.10 eV narrower. The list leaves out further states, from −0.3 up.", "Without a U, the gap in r²SCAN of a compound with moments on an open d shell can be several times too narrow."]}}